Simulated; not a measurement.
{"formula": "Co2Rh3", "space_group": "C2/m", "property": "optical response and colour of a metal", "method": {"name": "r²SCAN", "program": "dft", "known_error": "In our tests on 21 metals, its reflectance near 633 nm missed the measured one by 4 percentage points in the median, but by 19 to 28 in copper, TiN and AuAl₂, and in an earlier test by 38 in VN."}, "notes": ["The spectrum is that of independent particles, without local fields or spin–orbit coupling. The free electrons' damping isn't calculated, but taken as 0.1 eV. The transitions between bands are smeared by 0.1 eV, and their lifetimes, which would smooth peaks and dips, are left out.", "A reflectance is a flat surface's at normal incidence, and the colour is that of its mirror reflection in daylight. They and ε are means over polarisations. The film is free-standing and has that mean ε, and the sunlight is AM1.5G. The sphere is far smaller than the wavelength, and a value for a range is a mean over photon energy.", "These are the figures of the magnetic order that is given, and can change much with that order. The plasma energy and colour can be far off if the moments are false.", "The lowest plasmon is taken as the first energy at which ε₁ rises through zero with an ε₂ under 2, or under 5 if that zero is sharp. The strongest peak of energy loss can lie far higher. Over 8 eV ε₁ often grazes zero, so the plasmon can be many eV wide, and another zero could have counted. Its energy hasn't been tested against measurement.", "The remaining notes are on the crystal's structure and ground state.", "r²SCAN puts the magnetic metals Cr, Fe and Co too low in energy beside many of their compounds, so one that has been made can seem unstable, most of all where that element is among its competing phases.", "r²SCAN can give a metal moments that are too large, or that the real one lacks, and can choose the wrong order."], "caution": "The crystal's structure or ground state is in some doubt; see the notes after the results.", "structure": {"cell": {"a": 8.758, "b": 2.661, "c": 6.454, "beta": 121.26}, "sites": [["Co", "4i", 0.3917, 0, 0.5976], ["Rh", "2a", 0, 0, 0], ["Rh", "4i", 0.1897, 0, 0.7815]], "relaxed_in": "r²SCAN", "starting_structure": "a calculated one from the Alexandria database"}, "values": {"unscreened_plasma_energy_of_free_electrons_eV": 5.38, "least_unscreened_plasma_energy_over_polarisations_eV": 4.59, "polarisation_of_plasmon_and_onset": "in the direction in which the crystal conducts best", "lowest_plasmon_eV": 22.47, "interband_onset_eV": null, "reflectance_percent": {"450 nm": 68, "550 nm": 73, "633 nm": 75, "650 nm": 75}, "permittivity_at_633_nm": {"ε1": -23, "ε2": 31}, "interband_ε2": {"0.5 eV": 162, "0.75 eV": 94, "1 eV": 76, "1.25 eV": 58, "1.5 eV": 47, "2 eV": 29, "3 eV": 17, "5 eV": 5.2}, "plasmonic_quality_−ε1/ε2_at_633_nm": 0.73, "colour_CIELAB": {"L*": 88, "a*": 0, "b*": 4, "C*": 4}, "sunlight_absorbed_by_an_opaque_piece_percent": 24, "daylight_through_a_10_nm_film_percent": 14, "width_of_hyperbolic_range_eV": 0.0, "absorption_of_a_small_sphere_in_water_um2_per_um3": {"400 to 700 nm": 9.7, "700 to 1350 nm": 2.2}, "mean_interband_ε2_from_800_to_2500_nm": 80}, "ground_state": {"method": "r²SCAN", "program": "dft", "energy_above_hull_meV_per_atom": 57, "magnetic_order": "ferromagnetic"}, "notes_on_the_results": {"notes": ["The free electrons' plasma energy is 5.38 eV (6.3 along b, 5.1 nearly perpendicular to the ab plane and 4.6 at 4° from a). The plasmon is given for light polarised in the direction in which the crystal conducts best. That polarisation's ε₁ first rises through zero at 8.79 eV, but with an ε₂ of 2.1 that is too damped to count as a plasmon. With such a loss a zero counts only if its width is under a fifth of its energy, and this one's width is 3.91 eV. The lowest zero that is sharp, or has little loss, is the plasmon at 22.47 eV.", "For light polarised in the direction in which the crystal conducts best, the ε₂ of the transitions between bands is already over 1 at 0.3 eV, the lowest energy that is looked at, so no onset is given. A clear window, in which it stays under 1 just above the plasmon, is looked for only where the plasmon lies under 5 eV.", "At 633 nm, depending on the polarisation, the reflectance runs from 73 to 77%, a contrast of 4 points.", "The absorption of a small sphere of it in water has no strong, clear peak between 0.5 and 5 eV, but rises to 91 μm² per μm³ by 5 eV. The sphere's plasmon needs ε₁ near −3.5 and a small ε₂.", "The remaining notes are on the crystal's structure and ground state.", "The ground state leaves out spin–orbit coupling, which is strong on Rh, and can change or remove the moments, and with them the order and any gap."]}, "run_times": {"this_property": ["r²SCAN single point with independent-particle optics (5 atoms, 1,800 k-points, 93 bands, k·p interpolation between the k-points, spin-polarised): 4.9 min on 16 vCPUs (Intel Xeon)."]}}